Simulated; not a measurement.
{"formula": "Y2MgCo2", "space_group": "Immm", "property": "orbital make-up of the electronic states", "method": {"name": "r²SCAN, with Löwdin's projections of the states", "program": "our DFT code", "known_error": "In our tests on 61 crystals, our DFT code and VASP agreed within 0.05 eV on a centre and 1 point on a share nine times in ten, but another choice of orbitals often changes a share by 10 to 60% of itself, and typically moves a centre by 0.1 eV, or by 0.3 for an early metal's d and 0.7 for a metal's p."}, "notes": ["Our DFT code projects the states on free atoms' orbitals, made orthogonal by Löwdin's method, and our own script averages over energy, so counts and shares are approximate.", "A shell's centre is the mean energy of the middle 80% of its filled states, over all its element's atoms, and its marks are the means around their 10% and 90% points. Its count includes its share of the bonds, so a formally empty shell has one too.", "Energies are from the Fermi level, and states are counted down to −12 eV, or −17 for Y 4d. A shell may have gaps between its marks, so its centre is a mean and needn't be a level. Weight in a distant band can pull a mark far out, and the centre too.", "Densities of states are of both spins, and are converged to about 5%, except beside narrow peaks and in dips. Those at the Fermi level are averaged over about 0.1 eV, so beside a steep edge they take in its tail.", "The rest of the states lies in shells that aren't named, such as most elements' outer s, or in no orbital, as between the atoms. Most metals' empty p shells aren't projected on, so their neighbours' counts and shares take in part of that weight.", "The d shell of Y is wide enough to take in part of the neighbours' states, so its weight in the filled states and at the Fermi level can be too high.", "The remaining notes are on the crystal's structure and ground state.", "r²SCAN puts the magnetic metals Cr, Fe and Co too low in energy beside many of their compounds, so one that has been made can seem unstable, most of all where that element is among its competing phases.", "r²SCAN can give a metal moments that are too large, or that the real one lacks, and can choose the wrong order."], "caution": "The crystal's structure or ground state is in some doubt; see the notes after the results.", "values": {"filled_shells": {"Y 4d": {"electrons_per_atom": 2.3, "centre_eV": -1.75, "lower_mark_eV": -3.5, "upper_mark_eV": -0.4}, "Co 3d": {"electrons_per_atom": 7.9, "centre_eV": -1.77, "lower_mark_eV": -3.0, "upper_mark_eV": -0.6}}, "states_at_the_fermi_level_per_eV_per_atom": 0.55, "mean_states_per_eV_per_atom_in_ranges_from_the_fermi_level": {"−1.5 to 0 eV": 1.23, "−0.3 to 0 eV": 0.81, "0 to 0.3 eV": 0.48, "0 to 1.5 eV": 0.88}, "shares_at_the_fermi_level_percent": {"Co 3d": 43, "Y 4d": 35, "the rest": 22}, "states_at_the_fermi_level_per_eV_per_atom_of_its_element": {"Y 4d": 0.48, "Co 3d": 0.59}}, "structure": {"cell": {"a": 4.242, "b": 5.686, "c": 8.379}, "sites": [["Y", "4i", 0, 0, 0.2942], ["Mg", "2b", 0, 0.5, 0.5], ["Co", "4g", 0, 0.3048, 0]], "relaxed_in": "r²SCAN", "starting_structure": "a calculated one from the Open Quantum Materials Database"}, "ground_state": {"method": "r²SCAN", "program": "our DFT code", "energy_above_hull_meV_per_atom": 66, "magnetic_order": "antiferromagnetic"}, "notes_on_the_results": {"notes": ["Within 1.5 eV of the Fermi level the density of states, per eV and atom and averaged over about 0.1 eV, is highest (2.31) at the lower end of that range. Within 1.5 eV of the Fermi level it is lowest (0.47) at +0.10 eV.", "The remaining notes are on the crystal's structure and ground state.", "Another structure of this formula, one built by analogy with a form of Y₂Co₂Cd, in space group Cmmm, lies 62 meV per atom below the crystal.", "In its magnetic order, a distortion strains the crystal by up to 0.8%, which is averaged out in the structure that is given."]}, "run_times": {"this_property": ["Our DFT code, r²SCAN single point with density of states (10 atoms, 294 k-points, 1,690-point k-mesh for the density of states, spin-polarised): 60 s on 16 vCPUs (AMD EPYC)."]}}